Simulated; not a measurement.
{"formula": "NaGe3SbTe5", "space_group": "R3m", "property": "refractive index and optical absorption", "method": {"name": "r²SCAN+rVV10 by independent particles, moved to HSE06's gap, without excitons, local fields, phonons or spin–orbit coupling", "program": "dft", "known_error": "In our tests on 54 crystals with direct gaps over 1.2 eV, it missed the refractive index measured below the gap by 3% on average, while Abbe numbers were about a quarter too high, and absorption near the edge was often only half the measured."}, "notes": ["The onsets share the error of HSE06's gap. In our tests on 150 semiconductors to which it gave 1 to 4 eV, HSE06 missed the measured gap by 0.3 eV on average, and was up to about 1 eV too narrow in ionic ones.", "Coordinates of k are in the reciprocal axes of the conventional cell.", "The remaining notes are on the crystal's structure and ground state.", "Without spin–orbit coupling, a narrow gap in r²SCAN+rVV10 of a compound of Sb, Te, Hg or Tl can be too wide as well as too narrow.", "With spin–orbit coupling a gap in r²SCAN+rVV10 is usually too narrow, so it needn't be nearer the real one than the gap without."], "caution": "Some of these results are doubtful; see the notes after them.", "values": {"refractive_index_at_long_wavelengths": 5.3, "electronic_permittivity": 28.1, "refractive_index_at_589_nm": 6.43, "refractive_index_at_589_nm_by_polarisation": {"across c": 5.5, "along c": 8.23}, "birefringence_at_long_wavelengths": 0.641, "birefringence_at_589_nm": 2.732, "abbe_number": null, "onset_of_direct_absorption_at_1_per_μm_eV": 1.22, "onset_above_band_gap_eV": 0.11, "onset_of_direct_absorption_at_10_per_μm_eV": 1.28, "direct_absorption_at_589_nm_per_μm": 98, "efficiency_of_an_ideal_solar_cell_0.5_μm_thick_by_direct_absorption_percent": 29.3}, "structure": {"cell": {"a": 4.247, "c": 54.648}, "sites": [["Na", "3a", 0, 0, 0], ["Ge", "3a", 0, 0, 0.1933], ["Ge", "3a", 0, 0, 0.3989], ["Ge", "3a", 0, 0, 0.796], ["Sb", "3a", 0, 0, 0.596], ["Te", "3a", 0, 0, 0.1024], ["Te", "3a", 0, 0, 0.2965], ["Te", "3a", 0, 0, 0.4994], ["Te", "3a", 0, 0, 0.7054], ["Te", "3a", 0, 0, 0.8962]], "relaxed_in": "r²SCAN+rVV10", "starting_structure": "a calculated one, made by putting other elements into a structure from the Materials Project or the Crystallography Open Database and relaxing it with the learned potential PET-OMat"}, "ground_state": {"method": "r²SCAN+rVV10", "program": "dft", "energy_above_hull_meV_per_atom": 30, "magnetic_order": "none"}, "notes_on_the_results": {"notes": ["Every transition is moved up by 0.23 eV, which makes the least direct gap 1.22 eV, as in HSE06. The band gap in HSE06 is 1.11 eV, and without phonons nothing is absorbed between the two.", "The transition across r²SCAN+rVV10's least direct gap, at a point near k = (0.05, 0, 1.02), is allowed: its Kane energy 2|p|²/m is 1.17 eV, as a mean over polarisations (1.5 across c and 0.57 along c). Another strong transition lies only 0.10 eV higher, and isn't counted.", "The polarisations' onsets lie close together: their spread, from where one reaches 1 per μm to where all do, is 0.02 eV.", "Up to 8 eV, the mean ε₂, smoothed by 0.1 eV, has peaks of 58 at 1.8 eV and 4.9 at 6.8 eV.", "Light of 589 nm lies above the direct gap, so the index there is the real part of a complex one, which we haven't tested and which can change fast with the wavelength. The mean index doesn't rise from 656 nm to 486, where it is 6.49 and 4.50, so it has no Abbe number.", "Sunlight (AM1.5G) offers 44.0 mA/cm² above the band gap of 1.11 eV, of which a film 500 nm thick on a mirror, with no reflection at its front, absorbs 39.0 by direct transitions. With only the radiative loss of a perfect absorber with that gap, a film's efficiency would be 29.3%.", "Spin–orbit coupling, which is left out, narrows the least direct gap by 0.30 eV, and may move the onsets by as much. A solar cell's efficiency could be far from this one."]}, "run_times": {"this_property": ["HSE06 single point with band energies (10 atoms, 64 k-points, bands at 5 k-points): 75 s on 16 vCPUs (AMD EPYC).", "r²SCAN+rVV10 single point with independent-particle optics (10 atoms, 169 k-points, 124 bands, k·p interpolation between the k-points): 1.7 min on 4 vCPUs (Intel Xeon).", "r²SCAN+rVV10 single point with independent-particle optics (10 atoms, 169 k-points, 1 k-point for the optics, 17 empty bands): 93 s on 4 vCPUs (Intel Xeon).", "Together these used 33 vCPU-minutes."]}}